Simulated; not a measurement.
{"formula": "YScSb", "space_group": "P4/nmm", "property": "magnetic ground state among collinear orders", "method": {"name": "r²SCAN", "program": "dft", "known_error": "On metals with no moment on V to Ni or in an f shell in our tests, it told rightly whether a magnet has a net moment or is an antiferromagnet in 4 of 7, gave moments to 7 of 18 that have no magnetic order, and made weak magnets' moments several times too large."}, "notes": ["The moments are spins alone, and a site's is that within a sphere whose radius is about 0.4 of its atom's shortest bond.", "The values with spin–orbit coupling rest on a further run, with no atom moved and the spins started along c. All the others leave it out.", "The polarisation is averaged over about 0.1 eV."], "caution": "Some of these results are doubtful; see the notes after them.", "values": {"magnetic_order": "ferromagnetic", "kind_of_order_is_decided_in_this_method": false, "net_moment_μB_per_formula_unit": 0.35, "magnetisation_T": 0.052, "site_moments_μB": {"Sc": 0.3}, "spin_polarisation_at_fermi_level_percent": 24, "with_spin_orbit": {"sizes_of_spin_moments_μB": {"Sc": 0.31}, "net_spin_moment_μB_per_formula_unit": 0.39}, "without_it_on_the_same_k_points": {"sizes_of_spin_moments_μB": {"Sc": 0.31}, "net_spin_moment_μB_per_formula_unit": 0.39}, "list_of_orders": [{"order": "parallel spins", "energy_meV_per_magnetic_atom": 0}, {"order": "spins opposed in none of the Sc–Sc pairs at 3.07 Å, none at 4.34 Å and all at 8.19 Å", "energy_meV_per_magnetic_atom": 1.0}, {"order": "spins opposed in 1/4 of the Sc–Sc pairs at 3.07 Å, half at 4.34 Å and none at 8.19 Å", "energy_meV_per_magnetic_atom": 9.8}, {"order": "spins opposed in half of the Sc–Sc pairs at 3.07 Å, half at 4.34 Å and none at 8.19 Å", "energy_meV_per_magnetic_atom": 15.5}]}, "structure": {"origin_choice": 2, "cell": {"a": 4.341, "c": 8.187}, "sites": [["Y", "2c", 0.25, 0.25, 0.3498], ["Sc", "2a", 0.75, 0.25, 0], ["Sb", "2c", 0.25, 0.25, 0.7356]], "relaxed_in": "r²SCAN", "starting_structure": "a calculated one from the Materials Cloud three-dimensional crystals database, as copied in the data set Massive Atomic Diversity"}, "ground_state": {"method": "r²SCAN", "program": "dft", "energy_above_hull_meV_per_atom": 0}, "notes_on_the_results": {"notes": ["By their coarse meshes of k-points, the list's energies can be several meV off.", "Learned potentials relaxed some other structures of this formula and put them higher, and DFT didn't calculate them, so one may still be lower.", "The magnetic order is undecided, since the lowest states are too close to rank with confidence. One of them has opposed spins and no net moment, and the values are for another. DFT often gives a metal weak moments that the real one lacks, so this one's may not be real.", "This is the lowest state found from ten collinear starts. The list's distances and energies, per Sc, are from rougher runs with fewer k-points, on the structure relaxed from parallel spins. With the full k-points, and relaxed only where that promised a gain, the best other state lies 1.0 meV per Sc higher. The list leaves out further states, from +15.7 up."]}}